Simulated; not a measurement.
{"formula": "Rb4IrO4", "space_group": "I4/m", "property": "effective masses", "method": {"name": "r²SCAN without spin–orbit coupling or phonons, as the bare bands' conductivity masses, averaged over each edge's carriers at 300 K", "program": "The DFT code and BoltzTraP2 26.3.1"}, "notes": ["A carrier's mass is the harmonic mean over directions.", "The distance to the next band is the least at one k-point, among the states within 0.1 eV of the edge.", "The masses are averaged over magnetic domains.", "Spin–orbit coupling on its heavy atoms can change the masses markedly.", "The moments are held in their order, which a real crystal may have lost at 300 K. Another order, even of nearly the same energy, can halve or double a heavy mass.", "Values are capped at 50 mₑ. A heavier mass is only rough, and the interpolation's noise can make it far too light.", "The remaining notes are on the crystal's structure and ground state.", "With spin–orbit coupling a gap in r²SCAN is usually too narrow, so it needn't be nearer the real one than the gap without.", "The magnetic orders were compared without spin–orbit coupling, which is strong on Ir, and can change which is lowest.", "r²SCAN can choose the wrong magnetic order, or give one to a crystal that really has none."], "caution": "Some of these results are doubtful; see the notes after them.", "structure": {"cell": {"a": 8.177, "c": 5.628}, "sites": [["Rb", "8h", 0.2064, 0.4075, 0], ["Ir", "2a", 0, 0, 0], ["O", "8h", 0.0715, 0.7762, 0]], "relaxed_in": "r²SCAN", "starting_structure": "a calculated one from the Alexandria database"}, "values": {"electron_mass_mₑ": "over 50", "electron_masses_by_direction_mₑ": {"in the ab plane": "over 50", "along c": 39}, "electron_density_of_states_mass_mₑ": 23, "effective_density_of_conduction_states_at_300_K_per_cm3": 2.7e+21, "distance_to_the_next_conduction_band_of_its_spin_eV": 0.0, "hole_mass_mₑ": 44, "hole_masses_by_direction_mₑ": {"in the ab plane": 29, "along c": "over 50"}, "hole_density_of_states_mass_mₑ": 19, "effective_density_of_valence_states_at_300_K_per_cm3": 2.1e+21, "distance_to_the_next_valence_band_of_its_spin_eV": 0.59}, "ground_state": {"method": "r²SCAN", "program": "dft", "energy_above_hull_meV_per_atom": 7, "magnetic_order": "antiferromagnetic"}, "notes_on_the_results": {"notes": ["Electrons: 89 mₑ in the ab plane and 39.0 along c, with a harmonic mean of 62. Their density-of-states mass, with all bands and valleys, is 22.8 mₑ. At the edge's own wavevector, the next band of its spin lies 0.05 eV higher. Among the states within 0.1 eV of the edge, that vertical distance falls to zero.", "Holes: 29.4 mₑ in the ab plane and 1100 along c, with a harmonic mean of 43.6. Their density-of-states mass, with all bands and valleys, is 19.0 mₑ. At the edge's own wavevector, the next band of its spin lies 0.65 eV lower. Among the states within 0.1 eV of the edge, that vertical distance falls to about 0.59 eV.", "The gap of these bands, 1.08 eV, is well under HSE06's, 2.42, so their edges may be other states than the real ones, or have other shapes.", "The magnetic cell is twice as large as the crystal's primitive cell. That folds the bands, so the next band can be the same one, brought from another wavevector.", "The remaining notes are on the crystal's structure and ground state.", "The crystal lies 7 meV per atom above another structure of this formula, one built by analogy with a form of Cs₄IrO₄, in space group C2/m.", "Without a U, the gap in r²SCAN of a compound with moments on an open d shell can be several times too narrow."], "on_the_method": {"known_error": "We have no test on magnets or on bands as narrow as its electrons' and holes', whose masses depend strongly on the functional, and whose real carriers often hop as small polarons."}}, "run_times": {"this_property": ["r²SCAN single point with band energies, 4 runs (18 atoms, 128 k-points, spin-polarised): from 44 s (bands at 82 k-points) to 93 s (bands at 320 k-points) on 16 vCPUs (Intel Xeon), summing to 4.0 min.", "BoltzTraP2, band interpolation and Boltzmann transport (18 atoms, 8 bands, 82 irreducible k-points): 5 s on 4 vCPUs (AMD EPYC).", "Together these used 64 vCPU-minutes."]}}